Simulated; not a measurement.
{"material": "amorphous SiO₂/largely crystalline HfO₂ with an oxide layer of 75% W and 25% Y", "family": "dipole layers between amorphous silica and largely crystalline hafnia", "design": {"dopant": "Y", "codopant": "W", "share": 75}, "added_cations_1e14_per_cm2": {"W": 5.44, "Y": 1.81}, "method": "Learned potentials made this structure. NEP89 quenched the two films, and PET-MAD relaxed them, and then, with every mass set to 25 u, melted the middle of the stack at 5000 K, held it at 3200 K for 4.5 ps, cooled it to 1400 K in 9 ps and then to 100 K, and relaxed it. r²SCAN at 500 eV (PAW, Γ point, dipole correction) then relaxed it for up to 12 steps, towards 0.12 eV/Å. Atoms tagged 0 stayed where the potentials put them, and those tagged 2 moved as one body. The undoped stacks' and crystalline oxides' values were calculated beforehand in the DFT code, with the same PAW files. A threshold shift is the vacuum step of a blank, which is the same stack with a layer of HfO₂, less this stack's.", "check_against_measurements": "This method missed its check: for six elements, differences between mean shifts were 0.32 V off, where 0.25 was allowed and predicting no change gives 0.44. That supports a large change's direction, and not its size. The other quantities are unchecked. No measured shift was compared for W. Measured with Y alone, in other stacks: −0.14 V for 0.1 nm of its oxide, and −0.22 V for 0.7 nm (Zheng et al., IEEE Transactions on Electron Devices, 2022).", "limits": "There is no silicon channel, gate metal or fixed charge, and the layer was put at the interface by hand. The potentials have no explicit long-range electrostatics. PET-MAD's energies favour large dipoles more than r²SCAN's do, so it probably exaggerates differences between layers. The slab's free faces can set its gap. The melt's height is fixed by an assumed volume for each oxide, which the added thickness mostly repeats.", "note": "This is one small glass. Its step scatters from glass to glass by 0.6 to 1.2 V, depending on the layer, so only the mean of many is a prediction. A state's shares are as the DFT code divides it among the atoms, and another division would give other shares.", "zero_of_the_shifts": "The blank only adds HfO₂ to HfO₂, which should shift nothing, yet its vacuum step lies 0.26 ± 0.05 V from that of the stack with no layer, for an unknown cause. So the zero of these shifts is unsure by about that much, and those from the blank were mostly more negative than the measured ones. This layer's mean shift is negative from the blank and positive from the stack with no layer, so the calculation doesn't show which way it moves a threshold.", "threshold_shift_of_all_cells_V": {"mean": -0.235, "standard_error": 0.076, "cells": 127, "mean_from_the_stack_with_no_layer": 0.027}, "r2SCAN": {"vacuum_step_hafnia_less_silica_eV": -1.167, "slab_gap_eV": 3.027, "highest_filled_state_shares": {"O": 0.96, "Si": 0.0, "Hf": 0.03, "Y": 0.0, "W": 0.01}, "lowest_empty_state_shares": {"O": 0.39, "Si": 0.0, "Hf": 0.06, "Y": 0.0, "W": 0.55}, "threshold_shift_V": 0.14, "largest_force_left_eV_per_angstrom": 0.697, "dopants": {"W": {"effective_coordination_number": 4.41, "oxygen_bond_angstrom": 1.814, "share_of_its_oxygens_on_Si": 0.04, "share_of_its_oxygens_on_Hf": 0.62}, "Y": {"effective_coordination_number": 5.24, "oxygen_bond_angstrom": 2.265, "share_of_its_oxygens_on_Si": 0.45, "share_of_its_oxygens_on_Hf": 0.0}}, "Si_O_Si_bridges": 46, "oxygens_on_one_Si": 4, "O_O_bonds": 0}, "structure_from_the_learned_potentials": {"cell_angstrom": [10.5, 10.5, 30.0], "elements": "O Si O Si O O O O O O Si O Si O O O O Si O Si O O O Si O O Si O O O O Si Si Si O O Si O Si O O O O O O O Si Si Si O Si O Si Si O Si O O O O Si O Si Si O O O O O O Si O O Hf O O O O O O O Hf O O Hf O O Hf Hf Hf Hf O O O O O Hf O O O O O Hf O Hf Hf Hf O Hf O Hf Hf O O O Hf O Hf Hf O O O O Hf O O O O O O Hf O O Hf O O Hf O O Hf Hf O O O O Y O O O O O W O O W O O W Y O W O O O W O W O O O O O O", "tags": "10001100010110110101101110011001111100011100111000100111100001000000010011211212221112221112221121211221212112211211211221221222211222112112221111111111111111111111111111111", "positions_angstrom": [[1.186, 3.576, 9.606], [8.499, 0.38, 6.286], [6.005, 5.307, 7.878], [9.253, 5.872, 6.821], [6.871, 2.191, 11.922], [6.868, 3.724, 9.857], [2.183, 1.842, 8.067], [8.112, 10.235, 7.729], [0.698, 2.908, 6.146], [6.851, 8.652, 8.939], [9.8, 2.844, 6.993], [10.356, 5.143, 11.016], [1.016, 2.057, 9.102], [5.594, 0.103, 7.26], [2.529, 4.416, 11.618], [7.923, 4.641, 12.091], [1.512, 9.627, 7.735], [6.244, 0.749, 11.423], [10.091, 1.973, 8.33], [8.256, 7.823, 9.272], [4.322, 4.295, 9.557], [7.318, 10.379, 5.274], [6.293, 0.744, 9.742], [3.974, 4.864, 11.034], [7.292, 10.03, 11.778], [7.854, 5.862, 5.988], [1.434, 7.113, 5.972], [9.504, 0.815, 11.455], [2.78, 8.327, 9.746], [1.994, 0.681, 5.706], [9.397, 4.352, 7.36], [8.866, 9.835, 11.411], [0.554, 1.207, 11.749], [1.008, 4.026, 11.133], [9.642, 9.08, 12.6], [4.824, 0.634, 12.108], [5.011, 2.874, 6.071], [5.503, 6.865, 5.771], [4.252, 7.87, 5.778], [8.147, 6.679, 10.482], [1.315, 7.56, 11.835], [1.24, 1.013, 10.28], [9.069, 6.907, 8.084], [4.816, 9.271, 5.063], [9.151, 8.994, 10.032], [3.882, 6.495, 11.318], [8.968, 5.769, 11.567], [2.5, 8.381, 8.127], [2.096, 2.129, 6.462], [8.59, 2.023, 6.264], [2.852, 7.86, 11.314], [5.71, 4.23, 5.49], [5.738, 3.947, 8.754], [0.07, 7.813, 12.864], [9.517, 6.588, 12.856], [6.744, 3.722, 11.488], [3.601, 8.618, 12.524], [1.685, 7.072, 7.591], [0.053, 6.23, 5.853], [9.991, 10.393, 5.98], [1.025, 9.971, 6.205], [5.294, 4.428, 11.918], [6.66, 10.376, 8.441], [6.28, 5.552, 6.277], [3.852, 8.416, 7.245], [5.303, 1.534, 5.189], [3.381, 3.003, 6.037], [5.571, 2.79, 7.616], [1.128, 8.597, 5.377], [0.543, 2.813, 12.09], [5.718, 0.02, 5.636], [2.946, 6.941, 5.286], [3.039, 9.591, 15.306], [8.265, 9.094, 19.487], [6.42, 9.13, 23.118], [3.056, 2.766, 19.276], [1.127, 7.797, 20.851], [6.418, 3.883, 23.119], [8.97, 2.246, 19.18], [8.171, 3.557, 24.93], [8.17, 8.808, 24.93], [4.668, 4.997, 23.412], [0.947, 5.1, 17.63], [1.163, 0.08, 21.316], [9.96, 1.201, 20.799], [9.919, 9.131, 23.114], [1.177, 1.114, 24.877], [8.169, 10.246, 23.404], [7.6, 1.792, 17.541], [2.827, 1.347, 20.749], [1.449, 4.024, 19.337], [9.922, 1.156, 22.923], [4.671, 1.114, 24.877], [2.917, 3.884, 23.12], [8.199, 5.245, 21.262], [9.86, 7.784, 19.059], [4.671, 10.245, 23.405], [4.804, 10.474, 21.13], [1.168, 3.555, 24.937], [0.894, 2.492, 17.949], [6.378, 8.196, 19.489], [6.42, 6.407, 22.928], [2.919, 7.661, 24.509], [6.452, 2.772, 19.143], [2.919, 2.408, 24.504], [4.68, 3.964, 19.596], [9.92, 2.41, 24.505], [2.977, 7.915, 19.218], [1.16, 9.005, 19.05], [1.165, 8.808, 24.931], [1.169, 4.995, 23.412], [9.972, 6.595, 20.742], [6.924, 0.307, 18.928], [2.922, 1.161, 22.917], [8.125, 0.013, 21.224], [2.877, 6.634, 20.818], [4.665, 3.555, 24.933], [6.4, 6.712, 20.876], [4.511, 9.105, 19.585], [9.923, 3.88, 23.118], [8.162, 1.118, 24.874], [1.176, 5.246, 21.156], [1.176, 6.367, 24.881], [1.168, 10.247, 23.404], [8.259, 7.736, 21.046], [2.924, 6.411, 22.925], [2.918, 9.135, 23.122], [9.919, 6.406, 22.927], [8.171, 6.366, 24.883], [6.57, 5.184, 19.449], [6.425, 1.312, 20.762], [6.418, 1.157, 22.918], [4.671, 8.804, 24.93], [6.42, 7.658, 24.509], [9.715, 4.839, 19.403], [7.939, 2.775, 21.226], [9.92, 7.663, 24.506], [4.733, 5.232, 21.262], [4.6, 7.75, 21.14], [6.418, 2.409, 24.502], [8.171, 4.996, 23.41], [4.67, 6.364, 24.887], [1.506, 7.858, 17.203], [1.003, 2.529, 20.722], [2.842, 10.412, 19.344], [3.286, 0.622, 13.657], [4.896, 9.006, 17.48], [6.493, 0.44, 16.196], [9.286, 6.094, 16.099], [9.172, 1.104, 16.521], [1.557, 1.537, 15.218], [9.794, 4.716, 16.967], [9.986, 10.279, 19.378], [7.798, 8.709, 17.322], [6.336, 9.202, 16.463], [4.169, 2.476, 14.802], [6.73, 2.914, 15.95], [0.505, 1.396, 16.609], [4.807, 7.056, 13.634], [4.597, 4.0, 17.341], [5.147, 3.668, 15.686], [3.133, 6.853, 15.051], [1.42, 0.359, 12.754], [6.042, 8.328, 14.908], [8.046, 3.946, 19.777], [5.309, 5.176, 14.725], [2.046, 8.155, 15.563], [3.069, 5.258, 19.353], [0.647, 8.045, 14.387], [8.171, 3.953, 17.73], [10.132, 3.456, 15.795], [0.994, 10.29, 17.223], [4.739, 2.482, 21.012]]}, "structure_after_r2SCAN": {"cell_angstrom": [10.5, 10.5, 30.0], "elements": "O Si O Si O O O O O O Si O Si O O O O Si O Si O O O Si O O Si O O O O Si Si Si O O Si O Si O O O O O O O Si Si Si O Si O Si Si O Si O O O O Si O Si Si O O O O O O Si O O Hf O O O O O O O Hf O O Hf O O Hf Hf Hf Hf O O O O O Hf O O O O O Hf O Hf Hf Hf O Hf O Hf Hf O O O Hf O Hf Hf O O O O Hf O O O O O O Hf O O Hf O O Hf O O Hf Hf O O O O Y O O O O O W O O W O O W Y O W O O O W O W O O O O O O", "tags": "10001100010110110101101110011001111100011100111000100111100001000000010011211212221112221112221121211221212112211211211221221222211222112112221111111111111111111111111111111", "positions_angstrom": [[1.182, 3.49, 9.684], [8.499, 0.38, 6.286], [6.005, 5.307, 7.878], [9.253, 5.872, 6.821], [6.742, 2.191, 11.962], [6.831, 3.742, 9.894], [2.183, 1.842, 8.067], [8.112, 10.235, 7.729], [0.698, 2.908, 6.146], [6.857, 8.648, 8.956], [9.8, 2.844, 6.993], [10.236, 4.866, 11.146], [1.012, 2.004, 9.102], [5.594, 0.103, 7.26], [2.491, 4.342, 11.656], [7.775, 4.671, 12.172], [1.512, 9.627, 7.735], [6.255, 0.717, 11.369], [10.091, 1.973, 8.33], [8.253, 7.788, 9.292], [4.275, 4.178, 9.5], [7.318, 10.379, 5.274], [6.385, 0.8, 9.708], [3.86, 4.782, 10.93], [7.309, 10.034, 11.776], [7.854, 5.862, 5.988], [1.434, 7.113, 5.972], [9.555, 0.735, 11.469], [2.766, 8.352, 9.732], [1.994, 0.681, 5.706], [9.397, 4.352, 7.36], [8.876, 9.78, 11.446], [0.647, 0.99, 11.708], [0.981, 3.852, 11.232], [9.614, 9.003, 12.647], [4.79, 0.473, 11.873], [5.011, 2.874, 6.071], [5.503, 6.865, 5.771], [4.252, 7.87, 5.778], [8.16, 6.595, 10.465], [1.277, 7.482, 11.761], [1.234, 0.888, 10.197], [9.069, 6.907, 8.084], [4.816, 9.271, 5.063], [9.152, 8.927, 10.074], [3.772, 6.395, 11.097], [8.919, 5.686, 11.601], [2.5, 8.381, 8.127], [2.096, 2.129, 6.462], [8.59, 2.023, 6.264], [2.82, 7.78, 11.263], [5.71, 4.23, 5.49], [5.738, 3.947, 8.754], [0.078, 7.744, 12.849], [9.509, 6.531, 12.84], [6.658, 3.72, 11.516], [3.658, 8.392, 12.491], [1.685, 7.072, 7.591], [0.053, 6.23, 5.853], [9.991, 10.393, 5.98], [1.025, 9.971, 6.205], [5.194, 4.473, 11.881], [6.66, 10.376, 8.441], [6.28, 5.552, 6.277], [3.852, 8.416, 7.245], [5.303, 1.534, 5.189], [3.381, 3.003, 6.037], [5.571, 2.79, 7.616], [1.128, 8.597, 5.377], [0.707, 2.568, 12.163], [5.718, 0.02, 5.636], [2.946, 6.941, 5.286], [3.416, 9.034, 15.258], [8.59, 8.191, 19.122], [6.767, 8.176, 22.755], [3.369, 1.877, 18.927], [1.466, 6.871, 20.593], [6.765, 2.929, 22.757], [9.255, 1.335, 18.808], [8.518, 2.603, 24.568], [8.517, 7.855, 24.568], [5.015, 4.044, 23.05], [1.305, 4.264, 17.329], [1.494, -0.918, 20.868], [10.252, 0.316, 20.413], [10.266, 8.178, 22.752], [1.524, 0.161, 24.515], [8.516, 9.292, 23.042], [7.846, 0.971, 17.142], [3.169, 0.45, 20.38], [1.784, 3.149, 19.006], [10.269, 0.203, 22.561], [5.018, 0.161, 24.514], [3.263, 2.93, 22.757], [8.572, 4.308, 20.91], [10.208, 6.915, 18.784], [5.018, 9.291, 23.043], [5.16, 9.543, 20.794], [1.514, 2.601, 24.575], [1.122, 1.65, 17.66], [6.738, 7.242, 19.103], [6.766, 5.454, 22.566], [3.266, 6.707, 24.147], [6.775, 1.879, 18.818], [3.266, 1.454, 24.142], [5.002, 3.057, 19.261], [10.267, 1.457, 24.143], [3.33, 7.058, 18.994], [1.51, 8.188, 18.977], [1.512, 7.854, 24.569], [1.516, 4.042, 23.05], [10.298, 5.688, 20.409], [7.197, -0.594, 18.59], [3.269, 0.207, 22.555], [8.464, -0.92, 20.855], [3.255, 5.717, 20.491], [5.012, 2.601, 24.571], [6.753, 5.803, 20.529], [4.897, 8.201, 19.246], [10.269, 2.926, 22.756], [8.509, 0.164, 24.512], [1.508, 4.325, 20.804], [1.522, 5.414, 24.519], [1.515, 9.294, 23.042], [8.583, 6.826, 20.714], [3.271, 5.457, 22.563], [3.265, 8.182, 22.76], [10.266, 5.453, 22.565], [8.518, 5.413, 24.521], [6.909, 4.27, 19.128], [6.76, 0.392, 20.408], [6.764, 0.204, 22.556], [5.018, 7.851, 24.568], [6.767, 6.705, 24.147], [10.04, 3.958, 19.022], [8.307, 1.841, 20.884], [10.267, 6.709, 24.144], [5.064, 4.315, 20.921], [4.992, 6.837, 20.816], [6.764, 1.456, 24.14], [8.518, 4.043, 23.048], [5.016, 5.411, 24.525], [1.854, 7.156, 17.077], [1.329, 1.589, 20.373], [3.234, 9.552, 18.959], [3.422, 0.01, 13.471], [5.24, 8.086, 17.149], [6.704, -0.336, 15.886], [9.62, 5.322, 15.878], [9.407, 0.335, 16.106], [1.828, 0.92, 14.933], [10.121, 3.919, 16.706], [10.29, 9.427, 18.973], [8.143, 7.928, 16.932], [6.643, 8.405, 16.122], [4.39, 1.894, 14.543], [7.011, 2.181, 15.582], [0.735, 0.641, 16.258], [4.84, 6.439, 13.452], [4.93, 3.202, 17.105], [5.439, 3.002, 15.419], [3.073, 6.399, 14.696], [1.509, -0.028, 12.54], [6.33, 7.586, 14.546], [8.375, 3.037, 19.434], [5.503, 4.603, 14.598], [2.189, 7.764, 15.457], [3.412, 4.372, 19.018], [0.722, 7.902, 14.341], [8.478, 3.088, 17.406], [10.415, 2.692, 15.487], [1.259, 9.499, 16.728], [5.057, 1.547, 20.658]]}, "run_times": ["melt and quench of 2 cells with the learned potential PET-MAD, 64 runs (173 atoms): 2,105 to 6,368 s each on 4 vCPUs (AMD EPYC, Intel Xeon).", "r²SCAN relaxation, 128 runs (173 atoms): 142 to 796 s each on 16 vCPUs (AMD EPYC, Intel Xeon).", "HSE06 single point, 4 runs (173 atoms): 520 to 941 s each on 16 vCPUs (AMD EPYC, Intel Xeon)."]}